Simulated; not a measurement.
{"formula": "Sr2ZnAsN", "space_group": "P2_1/m", "property": "surface energy and band edges", "of": {"face": "(1 0 -1)", "termination": "As, with Sr at 0.88 Å beneath it as cut"}, "method": {"name": "r²SCAN on a slab, with HSE06 for the band edges that are marked so", "program": "dft", "known_error": "In our tests on ten faces, ionisation energies were on average 0.4 eV off in HSE06 and 0.8 in r²SCAN, and up to 1.1 and 1.7 too low (MgO), and seven faces' affinities 0.3 and 0.4 eV off on average, and up to 0.9 and 1.2; the surface energy is untested."}, "notes": ["The band edges are the crystal's own, and leave out the face's states in the gap.", "The cut breaks 16.2 Sr–As (3.34 Å) bonds per nm², for the two new faces together.", "The slab is bare and stoichiometric. A learned potential (PET-OMat) chose its cut and starting positions, from which r²SCAN relaxed it, with its middle held. A reconstruction may have been missed."], "structure": {"cell": {"a": 6.885, "b": 4.024, "c": 8.589, "beta": 108.11}, "sites": [["Sr", "2e", 0.1851, 0.25, 0.3767], ["Sr", "2e", 0.2015, 0.25, 0.9665], ["Zn", "2e", 0.5355, 0.25, 0.751], ["As", "2e", 0.6789, 0.25, 0.3008], ["N", "2e", 0.8265, 0.25, 0.8278]], "relaxed_in": "r²SCAN", "starting_structure": "a calculated one from the Alexandria database", "slab": {"atoms": 40, "thickness_A": 24.5, "surface_cell": {"a": 4.02, "b": 9.19, "gamma": 90.0}}}, "values": {"surface_energy_J_per_m2": 0.78, "ionisation_energy_eV": 3.38, "electron_affinity_eV": 2.29, "ionisation_energy_hse06_eV": 3.62, "electron_affinity_hse06_eV": 2.11, "gap_at_face_eV": 0.62, "empty_surface_states_below_conduction_bottom_eV": 0.48, "tensile_surface_stress_averaged_over_directions_N_per_m": -0.7, "outer_atoms_move_out_from_slab_middle_A": {"As": -0.3}}, "ground_state": {"method": "r²SCAN", "program": "dft", "energy_above_hull_meV_per_atom": 0, "magnetic_order": "none"}, "notes_on_the_results": {"notes": ["The remaining notes are on the crystal's structure and ground state.", "At its size, the gap in r²SCAN is typically 20 to 40% too narrow, by our tests, and can be under half the real one."]}, "run_times": {"this_property": ["The learned potential PET-OMat, first guess at the structure, which DFT may not use (10 atoms): 11 s on 4 vCPUs (AMD EPYC).", "The learned potential PET-OMat, screening and relaxations of candidate slabs, 3 runs (at most 128 atoms): from 31 s (1 face) to 3.8 min (14 faces) on 16 vCPUs (AMD EPYC), summing to 5.3 min.", "r²SCAN relaxation in a fixed cell, 6 runs (cell with vacuum): from 12 s (20 atoms, 12 k-points, 4 steps) to 38 s (40 atoms, 18 k-points, 4 steps) on 16 vCPUs (AMD EPYC), summing to 2.2 min.", "r²SCAN single point, 6 runs (cell with vacuum): from 11 s (20 atoms, 28 k-points) to 35 s (30 atoms, 28 k-points) on 16 vCPUs (AMD EPYC), summing to 2.2 min.", "r²SCAN single point, 6 runs: from 16 s (20 atoms, 8 k-points, cell with vacuum) to 36 s (30 atoms, 8 k-points, cell with vacuum) on 4 vCPUs (AMD EPYC), summing to 2.1 min.", "r²SCAN single point with band energies, 3 runs (cell with vacuum): from 31 s (30 atoms, 35 k-points, bands at 26 k-points) to 50 s (40 atoms, 28 k-points, bands at 21 k-points) on 16 vCPUs (AMD EPYC), summing to 2.2 min.", "r²SCAN single point with band energies, 2 runs (10 atoms, bands at 1 k-point): 10 s (45 k-points) and 11 s (72 k-points) on 4 vCPUs (AMD EPYC).", "HSE06 single point with band energies (10 atoms, 72 k-points, bands at 1 k-point): 16 s on 16 vCPUs (AMD EPYC).", "HSE06 single point, 3 runs (cell with vacuum): from 33 s (20 atoms, 8 k-points) to 73 s (30 atoms, 8 k-points) on 16 vCPUs (AMD EPYC), summing to 2.3 min.", "Together these used 4.1 vCPU-hours.", "These runs were for 3 cuts of its faces together."]}}